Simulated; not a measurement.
{"compound": "Zr(C5H5)2Cl2", "formula": "C10H10Cl2Zr", "g_per_mol": 292.3, "ligands_with_charges_guessed_from_their_bond_lengths": {"C5H5": "c1cc[cH-]c1, bound by 5 C", "Cl": "[Cl-], bound by 1 Cl"}, "crystal": "The start is a measured structure (at 298 K, Corey et al., 1995, doi:10.1107/S0108270194011509; COD 2003328). As it's used here, it's in P-1 and is made of molecules, with 4 C10H10Cl2Zr in a primitive cell.", "method": "Plane-wave PAW DFT in VASP 6.6.1, at 520 eV, without spin–orbit coupling. rev-vdW-DF2 relaxed the crystal, with its cell and in its starting symmetry unless a mode at Γ proved clearly unstable, and the free molecule. r²SCAN-D4, r²SCAN+rVV10 and, in all but the dearest crystals, PBE0-D4 are single points on those structures. The compound is taken to stay this crystal and to evaporate whole: melting, other crystal forms, the loss of a ligand and decomposition weren't calculated, so a value doesn't show that it can be sublimed. Each molecule is in a cube that keeps it over 9 Å from its images, with a dipole correction. The crystal's k-mesh is 2×2×2 for its energies, in a primitive cell of 8.0×11.7×12.2 Å. PBE0's exact exchange is cut off at 7 Å in both phases. No larger or smaller molecule was tried in the vapour. Every method shares rev-vdW-DF2's harmonic vibrations. The crystal has no thermal expansion or disorder, which overstates the entropy of sublimation and the pressure. The gas is ideal, with one conformer and any mirror image. Above its melting point the real pressure is the liquid's, which is lower. The vibrations come from finite differences, of 0.015 Å in the gas and 0.015 Å in the crystal, in a cell of 184 atoms at one k-point, with Phonopy and no dipole–dipole correction. Imaginary modes count as real, and none as under 8 cm⁻¹. By our own approximation, each group that can turn has a weak further spring, so that its entropy tends to a free rotor's and doesn't grow without limit.", "known_errors": ["In a check against measurements, rev-vdW-DF2 met our marks for enthalpies and temperatures, but missed our mark for changes between like compounds. They're mostly halides, carbonyls, cyclopentadienyls and β-diketonates, with no amide or alkoxide. Some vibrations, single points and gases' shapes were redone after its first scores.", "On 69 measured crystals the enthalpy's mean error was 13% in rev-vdW-DF2, 13% in r²SCAN-D4, 19% in r²SCAN+rVV10 and 11% in PBE0-D4, with biases of +8%, +3%, +17% and +3%. Part of that is the measurements', as two of one compound differ by 13% on average, in the 39 that have several. In rev-vdW-DF2 the change between 92 like pairs was off by 14 kJ/mol (81% of its mean size), with the right sign in 40 of the 53 changes of 10 kJ/mol or more.", "On 29, the kelvins at which a measured pressure is reached were off by 8%, 12%, 8% and 12%, in that order of methods, and the pressures by a mean 1.0, 1.6, 1.0 and 1.7 powers of ten. For the 16 metal-organics, hypothetical packings included, log10 of the calculated pressure over the measured one averaged +1.2, +1.9, +0.1 and +2.4, and 9 M(acac)3's entropies of sublimation were 12 to 20% too high, which r²SCAN+rVV10's high enthalpies offset.", "Hypothetical packings were off by 24% in 25 enthalpies and 15% in 6 temperatures, in rev-vdW-DF2. The worst temperature, ZrBr4's, was off by -44%.", "A second DFT program, our DFT code, repeated 44 early crystals' static energies on the same structures. It differed by a mean 1.5% in r²SCAN+rVV10, but was always lower in rev-vdW-DF2: by 4 to 7% for compounds with carbon, and by up to 18% for halides.", "In small crystals, 680 eV (six tested) or finer grids (five) moved the static energies by 0.6% at most. Another 3 Å on the least vacuum and the mesh's least repeat (eleven) moved them by up to 0.3%, or 2% in SbI3. A larger cell for the vibrations moved six crystals' entropies by up to 1.6%, and their lowest optical modes by up to 7%, but in 39 whose first cell had forces of over 0.04 eV/Å it moved the entropy by up to 6%, and in 17 of those a low mode by 10 to 58%. ", "For a random 30 early molecules of over 35 atoms, a longer search of the gas's shapes, from another seed, gained at most 0.6 kJ/mol (0.3% of the static energy). "], "spin": {"net_unpaired_electrons": "0", "about": "No other spin of the crystal's own molecule was calculated."}, "sublimation": [{"change": "Zr(C5H5)2Cl2, crystal → Zr(C5H5)2Cl2, gas", "static_energy_kJ_per_mol": {"rev-vdW-DF2": 114.4, "r²SCAN-D4": 98.5, "r²SCAN+rVV10": 116.1, "PBE0-D4": 101.3, "range": "17.6 kJ/mol, 16% of their mean size"}, "enthalpy_at_298_K_kJ_per_mol": {"rev-vdW-DF2": 109.2, "r²SCAN-D4": 93.2, "r²SCAN+rVV10": 110.8, "PBE0-D4": 96.0, "range": "17.6 kJ/mol, 17% of their mean size"}, "entropy_at_298_K_and_1_bar_J_per_mol_K": 205, "zero_point_change_kJ_per_mol": -2.7}], "vapour_pressure_over_the_crystal": {"°C": [25, 100, 150, 200], "log10_Pa": {"r²SCAN-D4": [-0.6, 2.6, 4.2, 5.3], "r²SCAN+rVV10": [-3.7, 0.2, 2.0], "PBE0-D4": [-1.1, 2.3, 3.8, 5.0]}, "K_at_which_it_is_133_Pa_(1_Torr)": {"rev-vdW-DF2": 421, "r²SCAN-D4": 359, "r²SCAN+rVV10": 427, "PBE0-D4": 369, "range": "68 K, 17% of their mean size"}}, "parts_of_the_first_static_energy_kJ_per_mol": {"parting_the_rigid_molecules_in_rev-vdW-DF2": 117.9, "their_relaxing_in_the_gas_in_rev-vdW-DF2": -3.5, "the_D4_term_of_r²SCAN-D4": 50.5, "the_D4_term_of_PBE0-D4": 87.9}, "in_rev-vdW-DF2": {"mean_bonds_Å": {"measured": {"Zr–Cl": 2.447, "Zr–C": 2.492}, "relaxed_crystal": {"Zr–Cl": 2.457, "Zr–C": 2.519}, "gas": {"Zr–Cl": 2.424, "Zr–C": 2.532}}, "crystal": {"density_g_per_cm3": 1.863, "short_contacts_between_molecules_Å": {"Cl···H": 2.63, "C···C": 3.21, "H···H": 2.14}, "lowest_optical_modes_at_Γ_cm-1": "25 33 33 35 37 37 44 48 48 48 52 55", "space_group": "P-1", "hall_symbol": "-P 1", "cell_Å_and_degrees": [7.991, 11.724, 12.161, 70.118, 76.65, 86.652], "fractional_sites": "Zr 0.1045 0.2368 0.1102; Zr 0.6668 0.2645 0.6186; Cl 0.2691 0.0740 0.0521; Cl 0.1346 0.3865 0.9081; Cl 0.7048 0.4249 0.4217; Cl 0.9143 0.1421 0.5694; C 0.2200 0.4101 0.1496; C 0.1298 0.3308 0.2618; C 0.3678 0.3495 0.1079; C 0.2203 0.2197 0.2890; C 0.3689 0.2328 0.1947; C 0.8421 0.1575 0.2741; C 0.8782 0.0709 0.2147; C 0.7958 0.2675 0.1917; C 0.8520 0.1258 0.0961; C 0.7992 0.2462 0.0829; C 0.5193 0.0803 0.6144; C 0.4634 0.0893 0.7310; C 0.4584 0.1817 0.5319; C 0.3621 0.1950 0.7207; C 0.3613 0.2528 0.5979; C 0.6551 0.2626 0.8260; C 0.8330 0.2643 0.7726; C 0.5865 0.3757 0.7645; C 0.8749 0.3770 0.6779; C 0.7231 0.4459 0.6744; H 0.1785 0.5001 0.1031; H 0.0119 0.3511 0.3171; H 0.4607 0.3852 0.0226; H 0.1816 0.1400 0.3687; H 0.4646 0.1642 0.1882; H 0.8513 0.1432 0.3658; H 0.9206 0.9790 0.2536; H 0.7616 0.3519 0.2097; H 0.8696 0.0824 0.0282; H 0.7710 0.3116 0.0017; H 0.6003 0.0102 0.5914; H 0.4911 0.0268 0.8140; H 0.4849 0.2038 0.4349; H 0.2977 0.2261 0.7943; H 0.3005 0.3385 0.5611; H 0.5828 0.1884 0.9002; H 0.9212 0.1906 0.7977; H 0.4537 0.4036 0.7841; H 0.0012 0.4057 0.6192; H 0.7113 0.5365 0.6125"}, "gas": {"Zr(C5H5)2Cl2": {"search": "The learned potential OrbMol-v2 relaxed 16 shaken starts, with any groups turned, and no other isomer tried. DFT relaxed the shape that it has in the crystal's start, and the potential's lowest. They ended within 0.3 kJ/mol. One ring was then turned halfway to its next atom and it was relaxed again, which lowered it by 0.3 kJ/mol.", "ligand_atoms_at_bonding_distance": "Zr has 10 C and 2 Cl", "dipole_D": 4.42, "symmetry_within_0.3_Å": {"symmetry_number": 2, "is_chiral": true}, "lowest_modes_cm-1": "19 45 103 135 137 144 159 240 248 272 273 297", "structure_Å": "Zr 0.037 0.027 -0.019; Cl 0.179 2.402 -0.481; Cl 2.240 -0.687 -0.737; C -1.286 -1.868 -0.998; C -2.236 -0.870 -0.626; C -0.526 -1.360 -2.084; C -2.035 0.255 -1.460; C -0.971 -0.045 -2.357; C -1.114 0.167 2.207; C 0.025 1.004 2.337; C -0.653 -1.178 2.082; C 1.181 0.194 2.251; C 0.761 -1.158 2.101; H -1.180 -2.854 -0.551; H -2.983 -0.959 0.158; H 0.295 -1.870 -2.578; H -2.573 1.198 -1.406; H -0.551 0.633 -3.095; H -2.152 0.492 2.229; H 0.010 2.087 2.425; H -1.279 -2.062 1.989; H 2.210 0.543 2.259; H 1.417 -2.018 1.988"}}}, "run_times": ["r²SCAN single point on a molecule, to choose its spin, in VASP (23 atoms): 114 s on 16 vCPUs (AMD EPYC).", "rev-vdW-DF2 relaxation of a crystal and its cell in VASP, 2 runs (92 atoms): 4,964 to 11,146 s each on 16 vCPUs (Intel Xeon).", "rev-vdW-DF2 force constants of a crystal by finite differences in VASP, 6 runs (184 atoms): 4,118 to 5,441 s each on 16 vCPUs (AMD EPYC, Intel Xeon).", "phonons and free energies from the force constants, in Phonopy (92 atoms): 3 s on 4 vCPUs (Intel Xeon).", "single points on a crystal, up to r²SCAN+rVV10, in VASP (92 atoms): 682 s on 16 vCPUs (AMD EPYC).", "single points on a crystal, up to PBE0, in VASP (92 atoms): 3,156 s on 32 vCPUs (AMD EPYC).", "rev-vdW-DF2 single point on a molecule in its crystal's shape, in VASP, 2 runs (23 atoms): 76 to 80 s each on 16 vCPUs (AMD EPYC, Intel Xeon).", "a search of a molecule's shapes, with the learned potential OrbMol-v2 (23 atoms): 51 s on 8 vCPUs (AMD EPYC).", "rev-vdW-DF2 relaxation of a molecule in VASP, 3 runs (23 atoms): 338 to 955 s each on 16 vCPUs (AMD EPYC, Intel Xeon).", "rev-vdW-DF2 force constants of a molecule by finite differences in VASP, 2 runs (23 atoms): 796 to 1,224 s each on 16 vCPUs (AMD EPYC).", "single points on a molecule, up to r²SCAN+rVV10, in VASP (23 atoms): 283 s on 16 vCPUs (Intel Xeon).", "single points on a molecule, up to PBE0, in VASP (23 atoms): 131 s on 16 vCPUs (AMD EPYC)."]}